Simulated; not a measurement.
{"formula": "CaScPd2As2", "space_group": "P6_3/mmc", "property": "electric field gradients and quadrupole couplings", "method": {"name": "r²SCAN", "program": "dft", "known_error": "In our tests on 74 crystals, 83 quadrupole couplings of various elements lay typically 10% from the measured ones, and within 25% four times in five, though small ones can be far off."}, "notes": ["The gradients are for atoms at rest. Vzz is the tensor's principal value of largest size. A coupling is the size of eQVzz/h, for the isotope's tabulated quadrupole moment Q (Stone, IAEA, INDC(NDS)-0833, 2021)."], "caution": "Some of these results are doubtful; see the notes after them.", "structure": {"cell": {"a": 4.32, "c": 14.191}, "sites": [["Ca", "2b", 0, 0, 0.25], ["Sc", "2a", 0, 0, 0], ["Pd", "4f", "1/3", "2/3", 0.0942], ["As", "4f", "1/3", "2/3", 0.6164]], "relaxed_in": "r²SCAN", "starting_structure": "a calculated one, made by putting other elements into a structure from the Materials Project or the Crystallography Open Database and relaxing it with the learned potential PET-OMat"}, "values": {"sites": {"Ca": {"Vzz_1e21_V_per_m2": -0.02}, "Sc": {"Vzz_1e21_V_per_m2": 2.34, "asymmetry": 0.0, "isotope": "45Sc", "quadrupole_coupling_size_MHz": 12.5, "highest_NQR_line_MHz": 2.67}, "Pd": {"Vzz_1e21_V_per_m2": null}, "As": {"Vzz_1e21_V_per_m2": 2.47, "asymmetry": 0.0, "Vzz_axis": "along c", "isotope": "75As", "quadrupole_coupling_size_MHz": 18.6, "highest_NQR_line_MHz": 9.29}}}, "ground_state": {"method": "r²SCAN", "program": "dft", "energy_above_hull_meV_per_atom": 48, "magnetic_order": "none"}, "notes_on_the_results": {"notes": ["In 10²¹ V/m², Vzz comes out as +8.91 (asymmetry 0.00) at Pd. That isn't given as a value, since it's what is left of large parts that cancel, on which our codes have disagreed.", "At As, a coarser mesh of k-points changes the gradient by 9%.", "By Löwdin's projections, As's p orbital along the axis of Vzz holds 1.33 electrons, and the two across it 1.33 each on average. These counts move charge from anions to cations, so they compare only between sites with like neighbours, and to about 0.03 electron. In our tests an imbalance of under 0.2 electron followed the gradient poorly.", "At Ca and Sc, a coarser mesh of k-points may change the gradient by up to a quarter, or by 0.04 × 10²¹ V/m² where it is small.", "At Ca the asymmetry comes out as 0.00, and 43Ca's coupling and highest NQR line as 0.024 and 0.005 MHz. Only Vzz is given as a value, and it shows only that the gradient is near zero, since in a metal so small a one may be mostly the k-mesh's noise."]}, "run_times": {"this_property": ["r²SCAN single point with electric field gradients (12 atoms, 1,125 k-points): 8 s on 16 vCPUs (AMD EPYC).", "r²SCAN single point with electric field gradients (12 atoms, 576 k-points): 22 s on 4 vCPUs (AMD EPYC).", "r²SCAN single point (12 atoms, 576 k-points): 38 s on 4 vCPUs (AMD EPYC).", "Together these used 6.1 vCPU-minutes."]}}